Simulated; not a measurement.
{"material": "A free film of rutile (P4₂/mnm) GeO2 with (110) faces, 4 layers of cations thick, in a 2×1 cell, at its crystal's own lattice, with 2 × (O replaced by 2 F) on each face of the cell", "series": ["A free film of a compound in the phase rutile (P4₂/mnm) with (110) faces, 4 layers of cations thick, in a 2×1 cell, at its crystal's own lattice, with 2 × (O replaced by 2 F) on each face of the cell. What changes is the compound.", "A free film of rutile (P4₂/mnm) GeO2 with (110) faces, 4 layers of cations thick, in a 2×1 cell, at its crystal's own lattice, with both faces ended alike. What changes is the ending.", "A free film of rutile (P4₂/mnm) GeO2 with (110) faces, 4 layers of cations thick, in a 2×1 cell, at its crystal's own lattice, with n × (O replaced by 2 F) on each face of the cell. What changes is the number n."], "method": "Plane-wave PAW DFT in VASP 6.6.1, with static nuclei and a 600 eV cutoff, on a neutral periodic film of Ge16O28F8 with 14 Å of vacuum and a dipole correction. It was cut from the crystal's r²SCAN+rVV10 structure (indexed on a cell of 4.404, 4.404 and 2.875 Å at 90.0°, 90.0° and 90.0°), with a face of 5.749 × 6.228 Å at 90.0°. Energies are on a 3×3 k-mesh. Levels are on a 3×4 one with Γ, which can miss a band's edge, and so are HSE06's energies, as differences from r²SCAN+rVV10's. One-shot HSE06 is HSE06's energy and levels on r²SCAN+rVV10's orbitals, without self-consistency. There is no vibrational energy, substrate or electrode. The learned potential PET-MAD, with an electrostatic term of ours, relaxed 966 arrangements of a face on 2 cuts of the crystal, with the inside held, and then 43 whole films. With its steps, r²SCAN+rVV10 relaxed 1 structure. No larger cell was searched, and no other phase unless the film fell into it. Its cations were cut only as they can be in the face's smallest cell. Every atom was free, with no symmetry. The other functionals' values are single points on that structure and on its crystal's. By our own marks, a film keeps its phase if at most a twentieth of its middle layers' bonds break, as few are new, and as vectors they lie within 0.35 Å of the crystal's on average. A bond that moves by over 1.2 Å counts as broken.", "known_errors": ["We have no measured energy for this sort of ending.", "The crystals' ionisation energies in HSE06, one-shot or self-consistent, against 9 from photoemission on oxides and GaN: 7% off on average (our mark is 10%), and 3 are too large in size; the changes between them are 71% off (mark 50%), and 24 of 27 go the right way. This missed our marks.", "A search with twice the effort, from another seed, found a lower form, by over 0.02 J/m², in 3 of 34 films with an ending or moved ions that keep their phase. The largest gain was 0.09 J/m², or 8% of their mean surface energy.", "The records give the forms so found, but a film with no such start may have missed as much.", "In PBEsol, Quantum ESPRESSO's energies for each area differ from VASP's by 1.1% on average, in 82 of our bare films.", "On average over the 15 of our bare GeO2 films that had both, one-shot HSE06 differs from self-consistent HSE06 by 0.5% in the energy for each area, +0.01 eV (+0.1%) in the ionisation energy and -0.02 eV (-0.6%) in the gap."], "thickness_at_the_crystal's_density_nm": 1.25, "r²SCAN+rVV10_phase": "Of the 60 bonds that its middle has as cut, it has broken 0, and it has made 0 new. As vectors they lie 0.04 Å from the crystal's. The coordination there is 6.0. So it keeps its phase.", "energies": {"about": "The film's energy over that of its crystal and the gases, for the area of its two faces, so it's their mean. The cell takes up 8 HF and gives off 4 H2O, as free molecules at 0 K.", "surface_energy_J_per_m2": {"r²SCAN+rVV10": 0.151, "r²SCAN": -0.023, "PBEsol": 0.041, "LDA": 0.039, "one-shot HSE06": 0.044}, "the_compound's_usual_phase": "rutile (P4₂/mnm)", "the_film's_energy_over_that_phase's_crystal_and_the_gases_meV_per_cation": {"r²SCAN+rVV10": 42.2, "r²SCAN": -6.4, "PBEsol": 11.3, "LDA": 11.0, "one-shot HSE06": 12.2}, "coverage": "5.59 × (O replaced by 2 F) per nm²", "energy_of_the_change_from_the_bare_film_eV": {"for": "each (O replaced by 2 F)", "r²SCAN+rVV10": -1.421, "r²SCAN": -1.319, "PBEsol": -1.071, "LDA": -1.382, "one-shot HSE06": -1.099, "methods_agree_on_the_sign": "yes"}}, "r²SCAN+rVV10_stress": {"about": "The film's stress beyond its crystal's, as the mean of its two faces. It's positive where a face would shrink, and x is along the cell's first axis.", "surface_stress_N_per_m": {"xx": -1.18, "yy": 3.22, "xy": 0.0}}, "levels_eV": {"the_top's_vacuum_over_the_bottom's": {"r²SCAN+rVV10": 0.0, "r²SCAN": 0.0, "PBEsol": 0.0, "LDA": 0.0}, "about_the_edges": "Against the vacuum beside each face. The film's own edges are its last filled and first empty levels, wherever in the film they lie. The crystal's edges are those of the bulk, placed by the mean potential at the middle layers' cations, so they leave out surface states and confinement.", "the_film's_own_edges": {"r²SCAN+rVV10": {"top": {"ionisation_energy": 9.75, "electron_affinity": 7.06}, "bottom": {"ionisation_energy": 9.75, "electron_affinity": 7.06}, "gap": 2.69}, "one-shot HSE06": {"top": {"ionisation_energy": 10.68, "electron_affinity": 6.76}, "bottom": {"ionisation_energy": 10.68, "electron_affinity": 6.76}, "gap": 3.92}}, "the_crystal's_edges": {"r²SCAN+rVV10": {"top": {"ionisation_energy": 9.67, "electron_affinity": 7.21}, "bottom": {"ionisation_energy": 9.67, "electron_affinity": 7.21}, "gap": 2.46}, "one-shot HSE06": {"top": {"ionisation_energy": 10.57, "electron_affinity": 6.89}, "bottom": {"ionisation_energy": 10.57, "electron_affinity": 6.89}, "gap": 3.68}}, "change_in_the_crystal's_ionisation_energy_from_the_bare_film_as_the_faces'_mean": {"r²SCAN+rVV10": 1.13, "one-shot HSE06": 1.14, "methods_agree_on_the_sign": "yes"}}, "r²SCAN+rVV10_structure": {"about": "Coordinations are Hoppe's effective ones, with their weighted bond lengths. An anion's charge is Bader's, with its hydrogens'. A face's anions are those down to 1.2 Å under its outer layer of cations.", "space_group_within_0.05_A": "Pmma", "its_cut_leaves_two_like_faces": true, "the_crystal": {"coordination": 6.0, "bond_A": 1.887, "bader_charge_e": 2.6, "anions": ["8 O on 3 cations at 1.89 Å, -1.30 e"]}, "layers_of_cations_from_the_top": {"coordination": [5.8, 6.0, 6.0, 5.8], "bond_A": [1.87, 1.887, 1.887, 1.87], "bader_charge_e": [2.62, 2.59, 2.59, 2.62]}, "spacings_between_them_A": [3.122, 3.108, 3.122], "their_changes_from_the_crystal's_percent": [0.2, -0.2, 0.2], "each_face's_anions_and_any_foreign_ones_inside": {"top": ["2 F on 1 cation at 1.72 Å, -0.69 e", "2 F on 2 cations at 1.92 Å, -0.70 e", "4 O on 3 cations at 1.89 Å, -1.28 e"], "bottom": ["2 F on 1 cation at 1.72 Å, -0.69 e", "2 F on 2 cations at 1.92 Å, -0.70 e", "4 O on 3 cations at 1.89 Å, -1.28 e"]}, "cell_A": [[5.749, 0.0, 0.0], [0.0, 6.228, 0.0], [0.0, 0.0, 27.0]], "fractional_positions": {"F": "0.4998 0.4982 0.7410; 0.9998 0.4983 0.7410; 0.9998 0.9983 0.7163; 0.4998 0.9983 0.7163; 0.9997 0.4981 0.2837; 0.4997 0.4981 0.2837; 0.4996 0.9977 0.2590; 0.9996 0.9977 0.2590", "Ge": "0.9999 0.4985 0.6772; 0.4999 0.4985 0.6772; 0.7499 0.9985 0.6692; 0.2499 0.9985 0.6692; 0.7498 0.4990 0.5599; 0.2498 0.4990 0.5599; 0.9999 0.9989 0.5553; 0.4999 0.9989 0.5553; 0.9998 0.4988 0.4447; 0.4998 0.4988 0.4447; 0.2498 0.9989 0.4401; 0.7498 0.9989 0.4401; 0.7497 0.4981 0.3308; 0.2497 0.4981 0.3308; 0.9996 0.9982 0.3228; 0.4996 0.9982 0.3228", "O": "0.2499 0.6994 0.6730; 0.7499 0.6994 0.6730; 0.2498 0.2976 0.6730; 0.7498 0.2976 0.6730; 0.9999 0.9985 0.6266; 0.4999 0.9985 0.6266; 0.9998 0.4987 0.6043; 0.4998 0.4987 0.6043; 0.2498 0.1926 0.5571; 0.7498 0.1926 0.5571; 0.2498 0.8050 0.5571; 0.7498 0.8050 0.5571; 0.9998 0.4988 0.5144; 0.4998 0.4988 0.5144; 0.9998 0.9987 0.4856; 0.4998 0.9987 0.4856; 0.7498 0.3050 0.4429; 0.2498 0.3050 0.4429; 0.7498 0.6926 0.4428; 0.2498 0.6926 0.4428; 0.9997 0.9987 0.3957; 0.4997 0.9987 0.3957; 0.9997 0.4980 0.3734; 0.4997 0.4980 0.3734; 0.7497 0.7972 0.3271; 0.2497 0.7972 0.3271; 0.7497 0.1990 0.3270; 0.2497 0.1990 0.3270"}}, "run_times": ["a crystal's r²SCAN+rVV10 relaxation in VASP, with steps from PET-MAD (6 atoms): 347 s on 16 vCPUs (AMD EPYC).", "a search of the faces with the learned potential PET-MAD, 6 runs (24 to 52 atoms): 70 to 414 s each on 16 vCPUs (AMD EPYC, Intel Xeon).", "a film's r²SCAN+rVV10 relaxation in VASP, with steps from PET-MAD, 2 runs (24 to 52 atoms): 463 to 1,117 s each on 16 vCPUs (AMD EPYC, Intel Xeon).", "relaxations with the learned potential PET-MAD, 2 runs (52 atoms): 28 to 36 s each on 8 vCPUs (AMD EPYC).", "a film's single points in VASP, in r²SCAN+rVV10, r²SCAN, PBEsol and the LDA, with Bader's charges by critic2, 2 runs (24 to 52 atoms): 715 to 1,449 s each on 16 vCPUs (Intel Xeon).", "a film's one-shot HSE06 single point in VASP, after one in r²SCAN+rVV10 (52 atoms): 1,227 s on 32 vCPUs (AMD EPYC).", "a crystal's single points in VASP, in r²SCAN+rVV10, r²SCAN, PBEsol and the LDA, with Bader's charges by critic2, 2 runs (6 to 12 atoms): 170 to 456 s each on 8 vCPUs (AMD EPYC, Intel Xeon).", "a crystal's one-shot HSE06 single point in VASP, after one in r²SCAN+rVV10, 3 runs (6 to 12 atoms): 287 to 627 s each on 16 vCPUs (AMD EPYC, Intel Xeon).", "a crystal's single points in VASP, in r²SCAN+rVV10, r²SCAN, PBEsol and the LDA, with Bader's charges by critic2 (6 atoms): 267 s on 16 vCPUs (AMD EPYC).", "a film's one-shot HSE06 single point in VASP, after one in r²SCAN+rVV10 (24 atoms): 902 s on 16 vCPUs (AMD EPYC).", "a molecule's r²SCAN+rVV10 relaxation in VASP, and its single points in the other functionals, 2 runs (2 to 3 atoms): 457 to 496 s each on 16 vCPUs (AMD EPYC)."]}